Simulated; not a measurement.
{"formula": "Cs3Ag2CdCl9", "space_group": "P-3m1", "property": "relaxed structure and formation energy", "method": {"name": "r²SCAN+rVV10", "program": "dft"}, "notes": ["A learned potential took the relaxation's first steps, and DFT finished it. No distortion of lower symmetry was looked for, except any that an order of spins or orbitals brings, so the crystal may be unstable against one.", "The hull is built from a list of measured and predicted phases of these elements, in the same method. Most of those were relaxed by a learned potential and then loosely by DFT, which in a few left the potential's cell as it was.", "In our tests the cohesive energies of 22 transition metals missed by 0.4 eV per atom on average, and a compound carries its elements' errors in proportion.", "The states at the Fermi level are averaged over about 0.1 eV.", "A label such as Cs1 counts that element's sites, in the structure's order.", "The formation energy is relative to bcc Cs, fcc Ag, hcp Cd and Cl₂ molecules.", "Our list of phases has no other structure of this formula, so none was compared."], "caution": "Some of these results are doubtful; see the notes after them.", "values": {"formation_energy_eV_per_atom": -1.544, "energy_above_hull_meV_per_atom": 19, "cohesive_energy_eV_per_atom": 3.0, "band_gap_eV": 0.0, "states_at_fermi_level_per_eV_per_atom": 0.23, "unenhanced_sommerfeld_coefficient_mJ_per_K2_per_mol_of_atoms": 0.54, "density_g_per_cm3": 4.26, "volume_Å3_per_atom": 27.2, "magnetic_order": "none", "dimensions_of_bonding": 3, "is_polar": false, "nearest_neighbours_Å": {"Ag–Cl": 2.54, "Cd–Cl": 2.59, "Cs–Cl": 3.62}, "neighbours": {"Cs1": "12 Cl (6 at 3.62 and 6 at 3.64 Å) [CsCl₁₂ cuboctahedron]", "Cs2": "12 Cl (9 at 3.64 and 3 at 3.65 Å) [CsCl₁₂ cuboctahedron]", "Ag": "6 Cl (3 at 2.54 and 3 at 2.58 Å) [AgCl₆ octahedron]", "Cd": "6 Cl at 2.59 Å [CdCl₆ octahedron]", "Cl1": "2 Ag at 2.54 Å (180° apart) and 4 Cs (2 at 3.64 and 2 at 3.65 Å)", "Cl2": "1 Ag at 2.58 Å, 1 Cd at 2.59 Å (Ag–Cl–Cd 180°) and 4 Cs (1 at 3.62 and 3 at 3.64 Å)"}, "lowest_mixture_of_other_formulas": [{"formula": "CsAgCl3", "space_group": "I4/mmm", "share_of_atoms": 0.667, "formation_energy_eV_per_atom": -1.413, "structure_is_from": "the Materials Project"}, {"formula": "CsCdCl3", "space_group": "P6_3/mmc", "share_of_atoms": 0.333, "formation_energy_eV_per_atom": -1.864, "structure_is_from": "the Materials Project"}], "energy_above_that_mixture_meV_per_atom": 19}, "structure": {"cell": {"a": 7.271, "c": 8.913}, "sites": [["Cs", "1a", 0, 0, 0], ["Cs", "2d", "1/3", "2/3", 0.3349], ["Ag", "2d", "1/3", "2/3", 0.8392], ["Cd", "1b", 0, 0, 0.5], ["Cl", "3e", 0.5, 0, 0], ["Cl", "6i", 0.1675, 0.8325, 0.6692]], "relaxed_in": "r²SCAN+rVV10", "before_relaxation": {"source": "a calculated one from the Alexandria database", "space_group": "P-3m1", "cell": {"a": 7.426, "c": 9.104}, "sites": [["Cs", "1a", 0, 0, 0], ["Cs", "2d", "1/3", "2/3", 0.3355], ["Ag", "2d", "1/3", "2/3", 0.8391], ["Cd", "1b", 0, 0, 0.5], ["Cl", "3e", 0.5, 0, 0], ["Cl", "6i", 0.1672, 0.8328, 0.6692]]}}, "notes_on_the_results": {"notes": ["Through its 6 Cl, Ag shares corners with 3 Ag (Ag–Cl–Ag 180°) and 3 Cd. Through its 6 Cl, Cd shares corners with 6 Ag. That count leaves out Cs.", "No lower state came from starting with parallel or opposed spins. The first, coarse run had moments, which died in the relaxation.", "Its Fermi level lies about 0.5 eV below a gap of about 2.4 eV, with 2 holes between them for every 15 atoms.", "By the formula's charges, there are holes on its Ag or its anions, which r²SCAN+rVV10 may spread too far. So the real crystal may have moments or a gap, as most other salts with such holes do in our calculations."], "on_the_method": {"known_error": "On compounds with a large volume per atom in our tests, it missed measured formation enthalpies by 0.06 eV per atom and volumes by 1.7% on average. Its competing phases and elements may have used any of our builds. Put on one zero, their energies agreed within 0.13 meV per atom in nine of ten, but about one magnetic run in fifty ended in another state."}}, "run_times": {"relaxation_and_ground_state": ["The learned potential PET-MAD, first guess at the structure, which DFT may not use (15 atoms): 13 s on 4 vCPUs (AMD EPYC).", "r²SCAN+rVV10 single point, 2 runs (15 atoms): 17 s (36 k-points, spin-polarised) and 20 s (4×4×4 k-mesh, light settings) on 4 vCPUs (Intel Xeon).", "r²SCAN+rVV10 single point, 14 runs: from 10 s to 58 s (both of those: 30 atoms, 32 k-points, spin-polarised, light settings) on 16 vCPUs, summing to 4.8 min.", "r²SCAN+rVV10 relaxation, 2 runs (15 atoms, 5×5×5 k-mesh, spin-polarised, 5 steps): 13 to 33 s each on 16 vCPUs.", "r²SCAN+rVV10 single point with band energies (15 atoms, 144 k-points, bands at 74 k-points): 22 s on 16 vCPUs (Intel Xeon).", "Together these used 99 vCPU-minutes."]}}